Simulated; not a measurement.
{"material": "AlN with Y on 16.7% of the cation sites, with the dopants in quasi-random arrangement 2, stress-free", "series": ["AlN with 8 Y on cation sites, in a cell of 48 formula units, stress-free: the dopants' arrangement changes", "AlN with 8 X on cation sites, in a cell of 48 formula units, with the dopants in quasi-random arrangement 2, stress-free: the element X changes", "AlN with n Y on cation sites, in a cell of 48 formula units, with the dopants in quasi-random arrangement 2, stress-free: the number n changes"], "method": "Plane-wave PAW DFT in our DFT code, with static nuclei, in a neutral periodic cell of 48 formula units, Al40Y8N48. Structures were searched with the learned potential PET-MAD, which also proposed the steps, and relaxed on r²SCAN+rVV10's forces at the k-point (¼, ¼, ¼). Values in r²SCAN, PBEsol and LDA are each relaxed again in that functional, on its own lattice, and HSE06's are single points on the r²SCAN+rVV10 structures. Energies, gaps and charges are taken on four k-points that include Γ, after a search for lower electronic states, which also tries spin in the main method, and in the others if the gap is narrow. A gap is between the last filled and the first empty level there, a defect's included. The smooth cutoff is centred at 570 eV, or 510 eV in HSE06. The cell's size and c/a are free, and it keeps its hexagonal or cubic shape. The cations are in one fixed quasi-random arrangement. Coordinations are Hoppe's effective ones, with their weighted bond lengths. The layered structure is the wurtzite's own cell, relaxed with each column's mean buckling held at zero, so it needn't be a minimum. Rock salt and zinc blende have a quasi-random arrangement of their own. Two cells' levels are lined up by the mean electrostatic potential at their N atoms. There is no vibrational, surface or interface energy.", "known_errors": ["The checks against measurements give mean differences, for r²SCAN+rVV10 unless another method is named. Our marks were set beforehand. A value's is in brackets, and changes between compositions or stresses have to be within 50% of their size, with 80% going the right way.", "The lattice constant a, against AlScN and GaScN films: 0.8% off on 13 values (mark 1%); the changes are 31% off; 9 of 9 go the right way. This met our marks.", "The ratio c/a, against AlScN, AlBN, GaScN and ZnMgO films: 0.9% off on 20 values (mark 1.5%); the changes are 33% off; 12 of 12 go the right way. This met our marks.", "The HSE06 gap, against AlScN, AlBN, AlYN and ZnMgO films: 12% off on 13 values (mark 10%); the changes are 39% off; 7 of 8 go the right way. This missed our marks.", "The dopant's share past which rock salt is lower than wurtzite, against where it first appears in films: 33% off on 4 values (mark 25%). This missed our marks. It's 49% against 35 to 40% in AlScN, 37% against 58% in ZnMgO, and 19% against 30% in AlCrN.", "Other dopants weren't checked, nor the effects of vacancies or strain.", "VASP's r²SCAN+rVV10 differs by 1% on 7 energies (of 339 meV per formula unit on average).", "In undoped crystals, on 33 energies (of 350 meV per formula unit on average), the differences from the RPA are 3% for r²SCAN+rVV10, 5% for r²SCAN, 9% for PBEsol, 6% for LDA and 4% for HSE06.", "A doped cell's stress-free phases are searched twice, the second time harder. So a lower form may remain.", "Another quasi-random arrangement of the dopants changed 36 energies between phases by 5% on average, and 27 meV per formula unit at most."], "energy_over_the_wurtzite_phase_meV_per_formula_unit": {"layered hexagonal (held flat)": {"r²SCAN+rVV10": 227.7, "r²SCAN": 236.3, "PBEsol": 182.9, "LDA": 183.6, "HSE06": 220.6, "methods_agree_on_the_sign": "yes"}, "rock salt": {"r²SCAN+rVV10": 378.1, "r²SCAN": 415.0, "PBEsol": 282.4, "LDA": 276.4, "HSE06": 375.2, "methods_agree_on_the_sign": "yes"}, "zinc blende": {"r²SCAN+rVV10": 84.3, "r²SCAN": 84.2, "PBEsol": 78.8, "LDA": 80.3, "HSE06": 89.1, "methods_agree_on_the_sign": "yes"}}, "lowest_of_these": {"r²SCAN+rVV10": "wurtzite", "r²SCAN": "wurtzite", "PBEsol": "wurtzite", "LDA": "wurtzite", "HSE06": "wurtzite"}, "changes": {"from": "AlN with Y on 16.7% of the cation sites, stress-free", "the wurtzite phase's own energy, in meV per formula unit": {"r²SCAN+rVV10": 7.3, "r²SCAN": 7.0, "PBEsol": 6.2, "LDA": 6.7, "HSE06": 6.7, "methods_agree_on_the_sign": "yes"}, "the layered hexagonal (held flat) phase's energy over the wurtzite phase's, in meV per formula unit": {"r²SCAN+rVV10": -9.6, "r²SCAN": -9.5, "PBEsol": -8.1, "LDA": -8.4, "HSE06": -9.4, "methods_agree_on_the_sign": "yes"}, "the rock salt phase's energy over the wurtzite phase's, in meV per formula unit": {"r²SCAN+rVV10": 12.7, "r²SCAN": 9.0, "PBEsol": 17.5, "LDA": 17.8, "HSE06": 14.1, "methods_agree_on_the_sign": "yes"}, "the zinc blende phase's energy over the wurtzite phase's, in meV per formula unit": {"r²SCAN+rVV10": 2.4, "r²SCAN": 2.4, "PBEsol": 2.2, "LDA": 2.1, "HSE06": 2.4, "methods_agree_on_the_sign": "yes"}, "the wurtzite phase's gap, in eV": {"r²SCAN+rVV10": 0.0, "r²SCAN": 0.0, "PBEsol": 0.01, "LDA": 0.03, "HSE06": -0.02, "methods_agree_on_the_sign": "too close to tell"}, "the wurtzite phase's last filled and first empty levels, in eV": {"HSE06": [-0.01, -0.03]}}, "phases": {"wurtzite": {"search": "PET-MAD relaxed 51 starts, of which 51 kept this phase, and r²SCAN+rVV10 refined 2.", "r²SCAN+rVV10": {"a_A": 3.227, "c_A": 5.074, "c_over_a": 1.572, "mean_u": 0.3868, "least_and_most_buckling_of_a_column_A": [0.21, 0.69], "volume_per_cation_site_A3": 22.88, "by_element": {"Al": {"coordination": 3.9, "bond_A": 1.908, "bader_charge_e": 2.49}, "Y": {"coordination": 4.1, "bond_A": 2.205, "bader_charge_e": 1.97}, "N": {"coordination": 3.7, "bond_A": 1.924, "bader_charge_e": -2.4}}}, "r²SCAN": {"a_A": 3.231, "c_A": 5.083}, "PBEsol": {"a_A": 3.233, "c_A": 5.072}, "LDA": {"a_A": 3.208, "c_A": 5.03}, "gap_eV": {"r²SCAN+rVV10": 3.88, "r²SCAN": 3.9, "PBEsol": 3.26, "LDA": 3.44, "HSE06": 4.63}}, "layered hexagonal (held flat)": {"r²SCAN+rVV10": {"a_A": 3.405, "c_A": 4.36, "c_over_a": 1.281, "mean_u": 0.5, "least_and_most_buckling_of_a_column_A": [0.0, 0.0], "volume_per_cation_site_A3": 21.89, "by_element": {"Al": {"coordination": 4.3, "bond_A": 1.959, "bader_charge_e": 2.51}, "Y": {"coordination": 4.8, "bond_A": 2.214, "bader_charge_e": 1.97}, "N": {"coordination": 4.1, "bond_A": 1.982, "bader_charge_e": -2.42}}}, "r²SCAN": {"a_A": 3.409, "c_A": 4.369}, "PBEsol": {"a_A": 3.415, "c_A": 4.346}, "LDA": {"a_A": 3.389, "c_A": 4.306}, "gap_eV": {"r²SCAN+rVV10": 2.62, "r²SCAN": 2.66, "PBEsol": 2.18, "LDA": 2.12, "HSE06": 3.37}, "last_filled_and_first_empty_levels'_shifts_from_the_wurtzite_phase_eV": {"HSE06": [1.17, -0.09]}}, "rock salt": {"search": "PET-MAD relaxed 51 starts, of which 51 kept this phase, and r²SCAN+rVV10 refined 2.", "r²SCAN+rVV10": {"a_A": 4.253, "volume_per_cation_site_A3": 19.23, "by_element": {"Al": {"coordination": 5.2, "bond_A": 2.027, "bader_charge_e": 2.52}, "Y": {"coordination": 5.7, "bond_A": 2.277, "bader_charge_e": 1.98}, "N": {"coordination": 5.0, "bond_A": 2.05, "bader_charge_e": -2.43}}}, "r²SCAN": {"a_A": 4.266}, "PBEsol": {"a_A": 4.245}, "LDA": {"a_A": 4.211}, "gap_eV": {"r²SCAN+rVV10": 2.76, "r²SCAN": 2.82, "PBEsol": 2.13, "LDA": 2.11, "HSE06": 3.48}, "last_filled_and_first_empty_levels'_shifts_from_the_wurtzite_phase_eV": {"HSE06": [0.84, -0.31]}}, "zinc blende": {"search": "PET-MAD relaxed 51 starts, of which 51 kept this phase, and r²SCAN+rVV10 refined 2.", "r²SCAN+rVV10": {"a_A": 4.511, "volume_per_cation_site_A3": 22.95, "by_element": {"Al": {"coordination": 4.0, "bond_A": 1.911, "bader_charge_e": 2.48}, "Y": {"coordination": 4.0, "bond_A": 2.196, "bader_charge_e": 1.94}, "N": {"coordination": 3.7, "bond_A": 1.929, "bader_charge_e": -2.39}}}, "r²SCAN": {"a_A": 4.517}, "PBEsol": {"a_A": 4.517}, "LDA": {"a_A": 4.481}, "gap_eV": {"r²SCAN+rVV10": 3.13, "r²SCAN": 3.17, "PBEsol": 2.62, "LDA": 2.62, "HSE06": 3.85}, "last_filled_and_first_empty_levels'_shifts_from_the_wurtzite_phase_eV": {"HSE06": [0.22, -0.56]}}}, "r²SCAN+rVV10_structure_of_the_wurtzite_phase": {"cell_A": [[9.68, 0.0, 0.0], [0.0, 11.178, 0.0], [0.0, 0.0, 10.148]], "fractional_positions": {"Al": "0.9962 0.0031 0.9929; 0.1519 0.2523 0.0002; 0.0085 0.1711 0.2492; 0.1602 0.4206 0.2567; 0.9933 0.9999 0.5068; 0.1618 0.2572 0.5002; 0.0051 0.1701 0.7498; 0.1538 0.4131 0.7440; 0.9903 0.4942 0.9996; 0.1519 0.7530 0.9990; 0.0013 0.6581 0.2480; 0.1631 0.9169 0.2552; 0.9949 0.5010 0.4999; 0.1549 0.7469 0.4989; 0.0034 0.6640 0.7506; 0.1563 0.9135 0.7500; 0.3314 0.1714 0.2587; 0.4926 0.2604 0.5110; 0.3208 0.1725 0.7512; 0.4998 0.4290 0.7420; 0.3251 0.6744 0.2615; 0.5045 0.9125 0.2612; 0.3245 0.5054 0.5125; 0.5072 0.7424 0.5020; 0.3244 0.6762 0.7417; 0.5039 0.9104 0.7497; 0.6759 0.0003 0.0014; 0.8426 0.2466 0.0045; 0.6647 0.1631 0.2597; 0.8376 0.4159 0.2482; 0.6736 0.9870 0.5047; 0.8429 0.2535 0.4946; 0.8413 0.4185 0.7504; 0.6846 0.5017 0.9939; 0.8456 0.7401 0.9966; 0.6761 0.6615 0.2566; 0.6744 0.4995 0.5082; 0.8380 0.7472 0.5046; 0.6788 0.6616 0.7449; 0.8361 0.9072 0.7535", "Y": "0.3222 0.9977 0.9987; 0.5088 0.2528 0.9890; 0.4976 0.4256 0.2585; 0.3310 0.9998 0.4918; 0.3120 0.5082 0.9829; 0.5143 0.7445 0.9942; 0.6768 0.1627 0.7300; 0.8440 0.9154 0.2408", "N": "0.0291 0.0166 0.1771; 0.1696 0.2578 0.1924; 0.0034 0.1644 0.4382; 0.1609 0.4216 0.4472; 0.9951 0.0036 0.6949; 0.1634 0.2503 0.6855; 0.9988 0.1647 0.9389; 0.1318 0.4036 0.9276; 0.0000 0.4949 0.1899; 0.1613 0.7547 0.1917; 0.9965 0.6616 0.4374; 0.1375 0.9054 0.4384; 0.9984 0.5044 0.6873; 0.1592 0.7527 0.6843; 0.0046 0.6568 0.9407; 0.1346 0.9057 0.9312; 0.3342 0.9979 0.2325; 0.5005 0.2362 0.2070; 0.3304 0.1939 0.4426; 0.4988 0.4270 0.4764; 0.3301 0.9983 0.7176; 0.4793 0.2617 0.7005; 0.3082 0.1821 0.9337; 0.5178 0.4419 0.9313; 0.3071 0.5170 0.2034; 0.5021 0.7445 0.2157; 0.3290 0.6705 0.4519; 0.5227 0.9017 0.4446; 0.3219 0.5057 0.7036; 0.5028 0.7424 0.6956; 0.3111 0.6946 0.9241; 0.5219 0.9292 0.9315; 0.6497 0.0054 0.1897; 0.8351 0.2475 0.1980; 0.6666 0.1650 0.4595; 0.8325 0.4164 0.4372; 0.6707 0.9716 0.6872; 0.8622 0.2645 0.6789; 0.6980 0.1553 0.9457; 0.8343 0.4077 0.9404; 0.6876 0.5058 0.1823; 0.8375 0.7278 0.1835; 0.6741 0.6610 0.4467; 0.8367 0.9125 0.4576; 0.6758 0.4979 0.6919; 0.8420 0.7455 0.6921; 0.7013 0.6551 0.9264; 0.8356 0.9090 0.9521"}}, "run_times": ["one phase's search with PET-MAD, and its r²SCAN+rVV10 relaxations in our DFT code (96 atoms): 164 s on 4 vCPUs (AMD EPYC).", "one phase's search with PET-MAD, and its r²SCAN+rVV10 relaxations in our DFT code, 3 runs (96 atoms): 208 to 267 s each on 8 vCPUs (AMD EPYC 9755, Intel Xeon).", "one phase's search with PET-MAD, and its r²SCAN+rVV10 relaxations in our DFT code, 2 runs (96 atoms): 71 to 119 s each on 16 vCPUs (AMD EPYC).", "one route's r²SCAN+rVV10 relaxations and elastic bands in our DFT code, with starts and steps from PET-MAD (96 atoms): 258 s on 16 vCPUs (AMD EPYC).", "r²SCAN+rVV10 single points in our DFT code, with a search for lower electronic states and Bader charges (96 atoms): 748 s on 8 vCPUs (AMD EPYC 9755).", "the phases, bands and saddle relaxed again in r²SCAN, in our DFT code, with steps from PET-MAD (96 atoms): 372 s on 8 vCPUs (AMD EPYC 9755).", "r²SCAN single points in our DFT code, with a search for lower electronic states (96 atoms): 269 s on 8 vCPUs (AMD EPYC 9755).", "the phases, bands and saddle relaxed again in PBEsol, in our DFT code, with steps from PET-MAD (96 atoms): 292 s on 8 vCPUs (AMD EPYC 9755).", "PBEsol single points in our DFT code, with a search for lower electronic states (96 atoms): 69 s on 8 vCPUs (AMD EPYC 9755).", "the phases, bands and saddle relaxed again in LDA, in our DFT code, with steps from PET-MAD (96 atoms): 350 s on 8 vCPUs (AMD EPYC 9755).", "LDA single points in our DFT code, with a search for lower electronic states (96 atoms): 60 s on 8 vCPUs (AMD EPYC 9755).", "HSE06 single points in our DFT code, with a search for lower electronic states (96 atoms): 31 s on one H100."]}